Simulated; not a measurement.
{"formula": "VCrMnGa", "space_group": "F-43m", "property": "relaxed structure and formation energy", "method": {"name": "r²SCAN", "program": "dft", "known_error": "On magnetic metals in our tests, it missed measured formation enthalpies by 0.08 eV per atom and volumes by 2% on average. Its competing phases and elements may have used any of our builds. Put on one zero, their energies agreed within 0.13 meV per atom in nine of ten, but about one magnetic run in fifty ended in another state."}, "notes": ["A learned potential took the relaxation's first steps, and DFT finished it. No distortion of lower symmetry was looked for, except any that an order of spins or orbitals brings, so the crystal may be unstable against one.", "The hull is built from a list of measured and predicted phases of these elements, in the same method. Most of those were relaxed by a learned potential and then loosely by DFT, which in a few left the potential's cell as it was.", "In our tests the cohesive energies of 22 transition metals missed by 0.4 eV per atom on average, and a compound carries its elements' errors in proportion.", "The states at the Fermi level are averaged over about 0.1 eV.", "Our list of phases has no other structure of this formula, so none was compared.", "r²SCAN puts the magnetic metals Cr, Fe and Co too low in energy beside many of their compounds, so one that has been made can seem unstable, most of all where that element is among its competing phases. In our tests, the formation energies of CoSb, Co₂P, Zr₂Co, HfCo₂, FeGe, FeSi and Cr₃Si lay about 0.1 to 0.2 eV per atom above measured ones, but those of Pt's alloys with Cr or Fe (CrPt₃, FePt, FePt₃ and Fe₃Pt) lay about as far below.", "r²SCAN can give a metal moments that are too large, or that the real one lacks, and can choose the wrong order."], "structure": {"cell": {"a": 5.926}, "sites": [["V", "4a", 0, 0, 0], ["Cr", "4c", 0.25, 0.25, 0.25], ["Mn", "4d", 0.75, 0.75, 0.75], ["Ga", "4b", 0.5, 0.5, 0.5]], "relaxed_in": "r²SCAN", "before_relaxation": {"source": "a calculated one from the Open Quantum Materials Database", "space_group": "F-43m", "cell": {"a": 5.877}, "sites": [["V", "4a", 0, 0, 0], ["Cr", "4c", 0.25, 0.25, 0.25], ["Mn", "4d", 0.75, 0.75, 0.75], ["Ga", "4b", 0.5, 0.5, 0.5]]}}, "values": {"formation_energy_eV_per_atom": -0.22, "energy_above_hull_meV_per_atom": 10, "cohesive_energy_eV_per_atom": 3.78, "band_gap_eV": 0.0, "states_at_fermi_level_per_eV_per_atom": 0.15, "unenhanced_sommerfeld_coefficient_mJ_per_K2_per_mol_of_atoms": 0.35, "density_g_per_cm3": 7.27, "volume_Å3_per_atom": 13.0, "magnetic_order": "ferrimagnetic", "kind_of_order_is_decided_in_this_method": true, "net_moment_μB_per_formula_unit": 3.02, "dimensions_of_bonding": 3, "is_polar": false, "nearest_neighbours_Å": {"Cr–Ga": 2.57, "V–Cr": 2.57, "V–Mn": 2.57}, "neighbours": {"V": "4 Cr at 2.57 Å, 4 Mn at 2.57 Å and 6 Ga at 2.96 Å", "Cr": "4 Ga at 2.57 Å, 4 V at 2.57 Å and 6 Mn at 2.96 Å", "Mn": "4 V at 2.57 Å, 4 Ga at 2.57 Å and 6 Cr at 2.96 Å", "Ga": "4 Cr at 2.57 Å, 4 Mn at 2.57 Å and 6 V at 2.96 Å"}, "lowest_mixture_of_other_formulas": [{"formula": "Mn2VGa", "space_group": "Fm-3m", "share_of_atoms": 0.5, "formation_energy_eV_per_atom": -0.311, "structure_is_from": "the Materials Project"}, {"formula": "VGa", "space_group": "P4/mmm", "share_of_atoms": 0.25, "formation_energy_eV_per_atom": -0.301, "structure_is_by_analogy": true}, {"formula": "Cr", "share_of_atoms": 0.25}], "energy_above_that_mixture_meV_per_atom": 10}, "notes_on_the_results": {"notes": ["The formation energy is relative to bcc V, antiferromagnetic bcc Cr, antiferromagnetic δ-Mn (lower in r²SCAN than its usual form) and α-Ga.", "It has no gap, as the valence and conduction bands overlap, by at least 0.27 eV."]}, "run_times": {"relaxation_and_ground_state": ["The learned potential PET-OMat, first guess at the structure, which DFT may not use (4 atoms): 10 s on 4 vCPUs (AMD EPYC).", "r²SCAN single point, 3 runs (4 atoms, spin-polarised): from 8 s (6×6×6 k-mesh) to 20 s (1,024 k-points, light settings) on 4 vCPUs (AMD EPYC), summing to 42 s.", "r²SCAN relaxation (4 atoms, 9×9×9 k-mesh, spin-polarised, 7 steps): 19 s on 4 vCPUs (Intel Xeon).", "r²SCAN relaxation, 2 runs (spin-polarised): 11 s (4 atoms, 16×16×16 k-mesh, 5 steps) and 17 s (8 atoms, 392 k-points, 9 steps) on 16 vCPUs (AMD EPYC).", "r²SCAN single point, 16 runs: from 7 s (4 atoms, 1,024 k-points, light settings) to 32 s (8 atoms, 864 k-points, spin-polarised) on 4 vCPUs, summing to 4.3 min.", "r²SCAN single point with band energies, 2 runs (4 atoms, 16×16×16 k-mesh, spin-polarised): 25 s (bands at 145 k-points) and 26 s (bands at 11 k-points) on 4 vCPUs.", "r²SCAN single point with band energies (4 atoms, 16×16×16 k-mesh, bands at 413 k-points, spin-polarised): 8 s on 16 vCPUs (AMD EPYC).", "Together these used 35 vCPU-minutes."]}}